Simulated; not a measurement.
{"material": "amorphous Ge₂₇Se₅₆Te₁₇", "nominal_atomic_percent": {"Ge": 27.0, "Se": 56.0, "Te": 17.0}, "how_its_cells_were_made": "A learned potential (a NEP) cooled 6 melts of about 100 atoms (starting temperature 1200 K) at 0.7 K/ps, under 0.3 GPa, and another, PET-MAD, annealed them. VASP, in r²SCAN+rVV10 without spin, then relaxed each glass's atoms and volume at 0 K. The melts were cooled under a load, which was chosen to bring six trial glasses near their measured densities. So fast a quench leaves more disorder than a real glass has, and the composition may really crystallise or unmix.", "cell": "Number 2 of 6. One cell's values scatter about the glass's.", "atoms_in_the_cell": {"Ge": 27, "Se": 56, "Te": 17}, "structure": {"method": "A learned potential's quench, last relaxed in r²SCAN+rVV10 by our DFT code.", "cubic_cell_side_angstrom": 14.801, "positions_angstrom": {"Ge": [[4.93, 12.37, 3.05], [9.23, 7.95, 3.32], [1.57, 1.45, 0.77], [9.12, 13.2, 13.69], [13.88, 0.98, 13.94], [8.08, 14.76, 6.54], [2.69, 6.87, 3.17], [7.27, 5.8, 8.66], [2.36, 7.68, 14.6], [2.85, 10.16, 4.85], [12.09, 7.2, 3.11], [13.79, 4.5, 4.92], [6.71, 13.27, 0.68], [13.34, 4.62, 8.43], [10.3, 6.52, 0.25], [12.11, 11.7, 8.67], [12.5, 12.54, 0.01], [4.88, 12.57, 6.72], [12.17, 7.26, 9.22], [7.7, 3.34, 6.0], [4.06, 12.42, 10.4], [5.02, 5.41, 0.7], [2.9, 9.51, 12.11], [12.18, 14.04, 11.47], [13.75, 1.1, 3.93], [9.33, 9.16, 7.94], [11.98, 14.13, 5.97]], "Se": [[12.16, 0.06, 0.5], [12.98, 13.83, 9.27], [8.02, 7.93, 9.51], [5.09, 5.73, 5.53], [5.08, 14.35, 11.29], [4.44, 13.74, 1.16], [2.95, 13.13, 8.28], [3.83, 10.34, 2.7], [12.13, 4.04, 6.52], [10.34, 11.58, 0.08], [9.8, 14.1, 11.59], [10.01, 4.18, 0.49], [7.39, 8.54, 4.69], [2.82, 5.33, 14.55], [1.23, 8.18, 1.81], [12.2, 8.78, 10.99], [9.32, 2.49, 4.49], [13.7, 10.19, 9.7], [10.14, 6.64, 12.68], [7.07, 11.98, 13.52], [12.95, 3.21, 3.13], [10.29, 0.19, 7.43], [13.32, 12.33, 12.59], [1.23, 4.02, 5.56], [7.28, 12.07, 2.68], [8.38, 10.18, 6.01], [4.13, 9.18, 14.11], [5.57, 3.54, 4.92], [0.97, 14.38, 14.17], [14.71, 3.0, 14.78], [13.07, 1.43, 11.79], [14.39, 6.73, 8.5], [13.99, 0.63, 6.26], [0.05, 2.89, 8.88], [10.23, 5.8, 3.64], [13.88, 10.99, 1.15], [5.69, 10.72, 10.12], [12.22, 11.77, 6.3], [2.29, 11.8, 11.8], [6.53, 6.09, 13.82], [8.63, 5.36, 6.78], [8.27, 0.2, 0.22], [4.72, 10.28, 6.36], [7.2, 1.8, 7.76], [1.29, 0.94, 3.15], [11.45, 5.05, 9.85], [11.91, 14.38, 3.61], [4.37, 13.86, 4.82], [11.27, 8.06, 7.17], [7.01, 12.94, 7.71], [4.98, 7.12, 2.36], [8.55, 7.93, 1.03], [2.51, 7.84, 5.33], [12.56, 7.1, 0.8], [13.96, 6.84, 4.47], [11.12, 9.32, 3.65]], "Te": [[2.06, 4.33, 3.17], [0.66, 12.61, 2.37], [1.72, 4.21, 10.33], [1.35, 11.11, 8.12], [11.06, 4.23, 12.88], [8.08, 0.31, 3.96], [2.88, 0.84, 11.18], [9.69, 11.24, 9.48], [7.69, 4.13, 10.61], [4.69, 5.73, 8.06], [0.77, 8.12, 12.6], [0.75, 11.7, 5.03], [5.39, 4.64, 11.96], [3.87, 2.04, 14.37], [5.54, 2.97, 1.49], [3.84, 2.79, 9.37], [4.18, 8.68, 10.03]]}}, "density": {"method": "The volume that VASP's r²SCAN+rVV10 gave after the learned potential's quench.", "known_error": "It was about 4% under the measured density in 32 chalcogenide glasses and films.", "g_per_cm3": 4.38}, "thermal_conductivity": {"method": "Calculated by the harmonic theory of Allen and Feldman, in r²SCAN+rVV10 without spin, by our plane-wave PAW DFT code. That relaxed the cell's atoms again at its volume, to 0.003 eV/Å, and found its force constants by perturbation theory, at 300 eV and Γ. They were interpolated to 4×4×4 wavevectors, with the long-ranged forces of the Born charges. A mode's diffusivity sums its couplings to the others by the heat flux, and we gave that sum's delta function a Gaussian's standard deviation of 0.37 meV, which is four spacings of the lower half of the modes. The modes have Bose–Einstein statistics, and the structure is frozen at every temperature. Anharmonicity, the long free paths of sound waves, any electrons' heat and a film's interfaces are left out.", "known_error": "It usually reads low, and it failed its check on changes. For about 35 chalcogenide glasses and films at room temperature, it gave a median of about 0.75 of the measured value, and 0.6 to 1.15 for eight in ten. Most bulk selenides read about 0.7, as did Ge₂Sb₂Te₅, the best-measured film, while one laboratory's films and two Te-rich glasses mostly read high. It followed the changes among bulk Ge–Ga–Se glasses, but among like tellurides it did worse than assuming none. Other temperatures are unchecked, and many such glasses soften or crystallise below 600 K.", "at_300_k_w_per_m_k": 0.129, "along_x_y_and_z_at_300_k_w_per_m_k": [0.117, 0.125, 0.144], "by_temperature_w_per_m_k": {"100 K": 0.116, "150 K": 0.123, "200 K": 0.126, "250 K": 0.128, "300 K": 0.129, "400 K": 0.13, "500 K": 0.13, "600 K": 0.13}}, "dielectric_response": {"method": "Perturbation theory in r²SCAN+rVV10 by our DFT code, on one shifted k-point, with the ions' part from the harmonic modes at Γ. One soft mode can dominate that part in a cell.", "known_error": "These weren't checked against measurements, and defect levels in a quenched cell's gap can inflate them. In 99 chalcogenide cells the electronic constant was a median 6% above that of a method in VASP, and the static one 9%.", "electronic_dielectric_constant": 7.39, "static_dielectric_constant": 10.2, "mean_born_charges_e": {"Ge": 2.39, "Se": -1.16, "Te": 0.03}}, "run_times": ["r²SCAN+rVV10 relaxation, perturbation theory with a field and Allen–Feldman sums in our DFT code (100 atoms): 1,165 s on 16 vCPUs (AMD EPYC)."]}